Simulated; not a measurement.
{"formula": "TiCoP", "space_group": "Pnma", "property": "vacancy", "of": {"defect": "Ti vacancy", "charge": 0}, "method": {"name": "r²SCAN supercell, relaxed in a fixed cell", "program": "dft", "known_error": "In 25 pure metals the vacancy's energy was 0.3 eV from the measured one on average and up to 1.1 eV off; no alloy or metallic compound was checked, and of magnetic compounds only two oxides, whose O vacancies were 0.3 and 0.9 eV too high."}, "notes": ["It is in a supercell of 72 atoms that repeats every 9.7 Å.", "In the compound the chemical potential of Ti is at most its element's, and wherever it is lower, the vacancy costs less by as much."], "caution": "Some of these results are doubtful; see the notes after them.", "values": {"formation_energy_with_its_atom_put_in_its_element_eV": 3.47, "the_same_with_no_atom_moved_eV": 3.65, "element_as": "ω-Ti (space group P6/mmm, lower in r²SCAN than its usual form)", "change_of_net_moment_muB": null}, "structure": {"cell": {"a": 6, "b": 3.533, "c": 6.788}, "sites": [["Ti", "4c", 0.0234, 0.25, 0.179], ["Co", "4c", 0.1388, 0.25, 0.5626], ["P", "4c", 0.2678, 0.25, 0.8794]], "relaxed_in": "r²SCAN", "starting_structure": "a calculated one from the Materials Project"}, "ground_state": {"method": "r²SCAN", "program": "dft", "energy_above_hull_meV_per_atom": 0, "magnetic_order": "none"}, "notes_on_the_results": {"notes": ["Relaxing moves the nearest atoms: 5 P by 0.06 Å inwards on average; 6 Co by 0.01 Å outwards on average.", "A learned potential (PET-OMat) gave DFT its first guess, and found no other low minimum by pushing the atoms around this vacancy.", "It came out with a moment of 1.1 μB, which isn't settled, since r²SCAN gives false moments to some non-magnetic metals."]}, "run_times": {"this_property": ["The learned potential PET-OMat, relaxations of a supercell with a vacancy (71 atoms, 1 defect position): 35 s on 16 vCPUs (AMD EPYC).", "r²SCAN relaxation in a fixed cell, 2 runs (18 k-points, 4 steps): 57 s (72 atoms) and 96 s (71 atoms) on 16 vCPUs (AMD EPYC).", "r²SCAN relaxation in a fixed cell (71 atoms, 18 k-points, spin-polarised, 3 steps): 9 s on one H100 GPU.", "r²SCAN single point, 4 runs: from 68 s (12 atoms, 108 k-points) to 13 min (71 atoms, 18 k-points, spin-polarised) on 4 vCPUs, summing to 22 min.", "r²SCAN single point (71 atoms, 18 k-points, spin-polarised): 2.3 min on 16 vCPUs (AMD EPYC).", "r²SCAN single point (71 atoms, 180 k-points, spin-polarised): 29 s on one H100 GPU.", "Together these used 2.9 vCPU-hours and 38 s of an H100.", "Its runs, timed or not, include those on the perfect crystal, but not any shared ones behind its element's energy."]}}